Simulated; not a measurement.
{"formula": "SrPdAu2Ge", "space_group": "Imm2", "property": "Mössbauer parameters", "of": {"nucleus": "197Au"}, "method": {"name": "r²SCAN", "program": "dft", "known_error": "Those of linear gold(I) were 11 to 38% too small, and those of square-planar gold(III) up to 1.9 mm/s off, most of all where the measured one is near zero."}, "notes": ["Spin–orbit coupling is left out, which can move the gradients at and beside Au. In our tests it moved some heavy elements' by next to nothing, and Bi's in Bi₂Se₃ by over half.", "Where the asymmetry is near 1, the signs and Vzz's axis say little.", "The line was fitted to shifts from −1.47 to +2.45 mm/s, so one outside that range may be further off."], "structure": {"cell": {"a": 4.22, "b": 4.448, "c": 11.206}, "sites": [["Sr", "2a", 0, 0, 0], ["Pd", "2b", 0, 0.5, 0.2462], ["Au", "2a", 0, 0, 0.4047], ["Au", "2b", 0, 0.5, 0.7399], ["Ge", "2a", 0, 0, 0.6297]], "relaxed_in": "r²SCAN", "starting_structure": "a calculated one from the Alexandria database"}, "values": {"sites": {"Au1": {"isomer_shift_mm_per_s": null, "quadrupole_splitting_mm_per_s": -2.28, "Vzz_1e21_V_per_m2": -21.5, "asymmetry": 0.02, "Vzz_axis": "along c (towards a neighbouring Ge)"}, "Au2": {"isomer_shift_mm_per_s": null, "quadrupole_splitting_mm_per_s": -0.7, "Vzz_1e21_V_per_m2": -5.83, "asymmetry": 0.91, "Vzz_axis": "along b"}}}, "ground_state": {"method": "r²SCAN", "program": "dft", "energy_above_hull_meV_per_atom": 62, "magnetic_order": "none"}, "notes_on_the_results": {"notes": ["The parameters are for atoms at rest. Velocities are for the γ ray of 77.3 keV. The splitting has the sign of eQVzz, for the ground level's tabulated quadrupole moment Q of +547 mb (Stone, IAEA, INDC(NDS)-0833, 2021). A site's number counts its element's sites in the structure's order.", "At Au1 the isomer shift comes out as +4.39 mm/s.", "At Au2 the isomer shift comes out as +2.37 mm/s.", "By Löwdin's projections in the DFT code, Au1's d orbitals hold 9.67 electrons, and dxy + dx²−y² − (dxz + dyz)/2 − dz² is +0.06, with z along the axis of Vzz; Au2's d orbitals hold 9.64 electrons, and dxy + dx²−y² − (dxz + dyz)/2 − dz² is +0.08, with z along the axis of Vzz. These counts move charge from anions to cations, so they compare only between sites with like neighbours, and to about 0.03 electron. A positive imbalance makes Vzz more positive, but uneven p orbitals, which aren't counted, often outweigh it.", "The isomer shift is against a source in Pt, from the density at the nucleus by a straight line that is fitted to the measured shifts of 12 sites. It misses those by nearly a fifth of their range, so the shift isn't given as a value."]}, "run_times": {"this_property": ["r²SCAN single point with electric field gradients (5 atoms, 3,840 k-points): 4.5 min on 4 vCPUs (Intel Xeon).", "r²SCAN single point with electric field gradients on a coarser k-mesh as a check (5 atoms, 1,920 k-points): 35 s on 4 vCPUs (Intel Xeon).", "r²SCAN single point (5 atoms, 864 k-points): 37 s on 4 vCPUs (Intel Xeon).", "Together these used 23 vCPU-minutes."]}}